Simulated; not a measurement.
{"formula": "RbSb2", "space_group": "C2/m", "property": "Seebeck coefficient against doping and temperature", "of": {"carriers": "electrons"}, "method": {"name": "Boltzmann equation at a constant relaxation time, on r²SCAN's bands with spin–orbit coupling and without rVV10", "program": "The DFT code and BoltzTraP2 26.3.1", "known_error": "In our tests on 18 doped crystals with gaps under 1 eV in r²SCAN, it missed 76 measured coefficients by 24 μV/K in the median, and nine in ten by under 100."}, "notes": ["BoltzTraP2 interpolated the bands from 439 k-points that symmetry leaves distinct, and misses further points near the edges by about 1 meV.", "Each mass is that of one parabolic band with as many electrons and the same conductivity or Seebeck coefficient. Those are of the electrons alone, and count the undoped crystal's own among them.", "The values without an axis are for grains of all orientations side by side. In so low a symmetry the axes are the conductivity's principal ones, which are found anew at each doping and temperature.", "While one sign of carrier conducts, the coefficient depends on how the relaxation time changes with energy, and not on its length. The second set of values has scattering in proportion to the density of states, which in doped crystals missed measurements by more, nearly always falling short, and sometimes had the wrong sign.", "Doping only moves the Fermi level in the static crystal's bands, which is crude at 10²¹ per cm³. Phonon drag and polarons are left out, and whether the crystal can be so doped or so heated isn't calculated.", "The remaining notes are on the crystal's structure and ground state.", "Without spin–orbit coupling, a narrow gap in r²SCAN+rVV10 of a compound of Sb, Te, Hg or Tl can be too wide as well as too narrow."], "caution": "Some of these results are doubtful; see the notes after them.", "values": {"net_doping_per_cm3": [1e+18, 1e+19, 1e+20, 1e+21], "seebeck_coefficient_microvolt_per_K": {"300 K": [-458, -278, -143, -54], "600 K": [-590, -419, -238, -100], "900 K": [-209, -440, -300, -134]}, "seebeck_coefficient_with_scattering_by_density_of_states_microvolt_per_K": {"300 K": [-312, -130, -44, 4], "600 K": [-441, -272, -113, -26], "900 K": [-28, -291, -180, -61]}, "seebeck_coefficient_by_axis_microvolt_per_K": {"best conducting": {"300 K": [-456, -276, -143, -61], "600 K": [-610, -424, -245, -111], "900 K": [-424, -480, -311, -145]}, "second": {"300 K": [-447, -268, -138, -42], "600 K": [-548, -404, -224, -80], "900 K": [52, -360, -278, -110]}, "third": {"300 K": [-496, -310, -148, -40], "600 K": [-573, -420, -232, -75], "900 K": [-49, -384, -280, -106]}}, "conductivity_over_relaxation_time_1e18_per_ohm_m_s": {"300 K": [0.079, 0.74, 5.9, 43], "600 K": [0.058, 0.55, 5.1, 39], "900 K": [0.21, 0.49, 4.3, 34]}, "conductivity_over_relaxation_time_by_axis_1e18_per_ohm_m_s": {"best conducting": {"300 K": [0.15, 1.4, 11, 87], "600 K": [0.11, 1.1, 9.8, 79], "900 K": [0.32, 0.94, 8.5, 72]}, "second": {"300 K": [0.062, 0.57, 4.4, 28], "600 K": [0.042, 0.39, 3.6, 24], "900 K": [0.2, 0.34, 2.7, 20]}, "third": {"300 K": [0.026, 0.26, 2.4, 16], "600 K": [0.023, 0.22, 2.0, 13], "900 K": [0.1, 0.19, 1.6, 11]}}, "undoped_seebeck_coefficient_microvolt_per_K": {"300 K": -383, "600 K": -177, "900 K": -123}, "undoped_seebeck_coefficient_with_scattering_by_density_of_states_microvolt_per_K": {"300 K": -606, "600 K": -66, "900 K": 45}, "undoped_seebeck_coefficient_by_axis_microvolt_per_K": {"best conducting": {"300 K": -896, "600 K": -504, "900 K": -375}, "second": {"300 K": 52, "600 K": 133, "900 K": 138}, "third": {"300 K": 155, "600 K": 50, "900 K": 37}}, "undoped_conductivity_over_relaxation_time_1e18_per_ohm_m_s": {"300 K": 1.2e-05, "600 K": 0.014, "900 K": 0.2}, "undoped_conductivity_over_relaxation_time_by_axis_1e18_per_ohm_m_s": {"best conducting": {"300 K": 1.8e-05, "600 K": 0.02, "900 K": 0.28}, "second": {"300 K": 1.3e-05, "600 K": 0.016, "900 K": 0.21}, "third": {"300 K": 6.2e-06, "600 K": 0.0078, "900 K": 0.1}}, "undoped_carriers_of_each_sign_per_cm3": {"300 K": 100000000000000.0, "600 K": 1.5e+17, "900 K": 2.6e+18}, "fermi_level_above_the_conduction_band_bottom_eV": {"300 K": [-0.06, 0.01, 0.09, 0.26], "600 K": [-0.21, -0.09, 0.04, 0.23], "900 K": [-0.31, -0.21, -0.03, 0.2]}, "conductivity_mass_in_electron_masses": {"300 K": [0.36, 0.38, 0.47, 0.65], "600 K": [0.51, 0.51, 0.55, 0.73], "900 K": [0.64, 0.64, 0.66, 0.83]}, "seebeck_mass_in_electron_masses": {"300 K": [0.76, 0.85, 1.2, 1.8], "600 K": [1.3, 1.3, 1.4, 1.8], "900 K": [1.5, 1.5, 1.6, 1.7]}, "highest_power_factor_over_relaxation_time_1e10_W_per_m_K2_s": {"300 K": 14, "600 K": 41, "900 K": 63}, "doping_at_that_power_factor_per_cm3": {"300 K": 4e+20, "600 K": 6e+20, "900 K": 7e+20}, "seebeck_coefficient_at_that_power_factor_microvolt_per_K": {"300 K": -82, "600 K": -128, "900 K": -157}, "with_a_coefficient_of_at_least_100_microvolt_per_K": {"highest_power_factor_over_relaxation_time_1e10_W_per_m_K2_s": {"300 K": 13}, "doping_at_that_power_factor_per_cm3": {"300 K": 2e+20}, "seebeck_coefficient_at_that_power_factor_microvolt_per_K": {"300 K": -101}}, "gap_of_these_bands_eV": 0.6}, "structure": {"cell": {"a": 13.911, "b": 4.166, "c": 8.592, "beta": 105.25}, "sites": [["Rb", "4i", 0.1637, 0, 0.1993], ["Sb", "4i", 0.0968, 0, 0.6093], ["Sb", "4i", 0.4331, 0, 0.1847]], "relaxed_in": "r²SCAN+rVV10", "starting_structure": "a calculated one from the Materials Project"}, "ground_state": {"method": "r²SCAN+rVV10", "program": "dft", "energy_above_hull_meV_per_atom": 0, "magnetic_order": "none"}, "notes_on_the_results": {"notes": ["The undoped crystal's own electrons and holes change the coefficient by 10 μV/K or more up to 10¹⁸ per cm³ at 600 K and up to 10¹⁹ at 900 K, and the second set's often at heavier doping and lower temperature too. Those values hang on the gap, and on giving electrons and holes the same relaxation time. r²SCAN usually makes a gap too narrow. HSE06 gives these bands a gap of 0.83 eV.", "The bands have a gap of 0.60 eV, against a gap of 0.65 eV without spin–orbit coupling.", "Within 0.3 eV of their bottom, the conduction bands have minima at the zone-boundary point k = (0, 0, 0.5) (one valley) and at a point near k = (0, 0.33, 0) (2 valleys, 0.05 eV higher). Here k is in the reciprocal axes of the conventional cell. Valleys with a barrier of under 15 meV between them count as one.", "The undoped values hang on the gap, and the coefficient above all on the assumption that electrons and holes have the same relaxation time. At 900 K the two sets disagree even in its sign, so the bands alone don't settle it. At 300 K they hold only for a perfect crystal, since a real one's defects can outnumber so few carriers. At 300 K the coefficient can be tens of μV/K off, since the sums count no state over 18 kT from the Fermi level.", "The highest power factor is sought among the dopings of 10¹⁷ to 10²¹ per cm³ that give the coefficient the carriers' own sign, and leave the Fermi level within 0.5 eV of the gap. At 300 K its coefficient is under 100 μV/K in size, so the carriers' own conduction of heat would leave a poor thermoelectric."]}, "run_times": {"this_property": ["r²SCAN single point, 2 runs (6 atoms): 6 s (36 k-points) and 29 s (200 k-points) on 4 vCPUs.", "r²SCAN single point with band energies (6 atoms, 120 k-points, bands at 168 k-points): 10 s on 16 vCPUs (AMD EPYC).", "r²SCAN single point with band energies (6 atoms, 120 k-points, bands at 35 k-points): 13 s on 4 vCPUs (AMD EPYC).", "r²SCAN+SOC single point with band energies, 3 runs (6 atoms, 96 k-points): from 16 s (bands at 58 k-points) to 41 s (bands at 244 k-points) on 16 vCPUs (AMD EPYC), summing to 85 s.", "BoltzTraP2, band interpolation and Boltzmann transport (6 atoms, 5 bands, 439 irreducible k-points): 4 s on 4 vCPUs (Intel Xeon).", "BoltzTraP2, band interpolation and search for valleys (6 atoms, 5 bands, 439 irreducible k-points): 3 s on 4 vCPUs (Intel Xeon).", "Together these used 29 vCPU-minutes."]}}